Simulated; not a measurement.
{"formula": "BiCuPdTe3", "space_group": "P2_12_12_1", "property": "band gap", "method": {"name": "HSE06, without phonons or spin–orbit coupling, but for the values that name the coupling", "program": "dft", "known_error": "In our tests on nine compounds of Pd, Pt or Ir without moments, none an oxide, fluoride or chloride, HSE06 missed the measured gap by 0.3 eV on average, either way."}, "notes": ["HSE06's band edges were sought on its k-mesh, at points where the ground state's bands lie at or near their edges, and where its own levels pointed to a narrower gap. So a place that symmetry doesn't fix is usually taken from those bands, and is only rough.", "The change that spin–orbit coupling makes to the gap is from HSE06 made self-consistent with it.", "Coordinates of k are in the reciprocal axes of the conventional cell.", "The remaining notes are on the crystal's structure and ground state.", "The ground state's band edges weren't searched for again with spin–orbit coupling, so its gap with that may be too wide. The ground state's two gaps alone don't show whether spin–orbit coupling has inverted the bands."], "caution": "Some of these results are doubtful; see the notes after them.", "values": {"band_gap_eV": 0.65, "gap_type": "indirect", "valence_top_at": "zone-boundary point k = (0.5, 0.5, 0)", "conduction_bottom_at": "near k = (0, 0, 0.4)", "least_direct_gap_eV": 0.9, "least_direct_gap_at": "near k = (0, 0, 0.4)", "band_gap_with_spin_orbit_eV": 0.38, "least_direct_gap_with_spin_orbit_eV": 0.57}, "structure": {"cell": {"a": 5.265, "b": 8.481, "c": 14.437}, "sites": [["Bi", "4a", 0.1273, 0.1084, 0.141], ["Cu", "4a", 0.0365, 0.0989, 0.4429], ["Pd", "4a", 0.0011, 0.6425, 0.752], ["Te", "4a", 0.2286, 0.1541, 0.9114], ["Te", "4a", 0.2373, 0.64, 0.9144], ["Te", "4a", 0.2442, 0.6066, 0.2005]], "relaxed_in": "r²SCAN+rVV10", "starting_structure": "a calculated one from the Open Quantum Materials Database"}, "ground_state": {"method": "r²SCAN+rVV10", "program": "dft", "energy_above_hull_meV_per_atom": 41, "band_gap_eV": 0.39, "band_gap_with_spin_orbit_eV": 0.18, "magnetic_order": "none"}, "notes_on_the_results": {"notes": ["In so narrow a gap the coupling may have inverted the bands, which this calculation doesn't check."]}, "run_times": {"this_property": ["HSE06 single point with band energies, 2 runs (24 atoms): 1.8 min (30 k-points, bands at 14 k-points) and 2.9 min (18 k-points, bands at 13 k-points) on 32 vCPUs (Intel Xeon).", "HSE06 single point with band energies (24 atoms, 6 k-points, bands at 13 k-points): 91 s on 16 vCPUs (Intel Xeon).", "HSE06 single point, 2 runs (24 atoms): 82 s (18 k-points) and 90 s (30 k-points) on 32 vCPUs (Intel Xeon).", "HSE06 single point (24 atoms, 6 k-points): 29 s on 16 vCPUs (Intel Xeon).", "HSE06+SOC single point with band energies, 3 runs (24 atoms, 18 k-points): from 14 min (bands at 3 k-points) to 19 min (bands at 7 k-points) on 32 vCPUs (Intel Xeon), summing to 49 min.", "Together these used 31 vCPU-hours."]}}